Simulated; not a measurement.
{"formula": "Sr2Zn4In3Al", "space_group": "P-4m2", "property": "orbital make-up of the electronic states", "method": {"name": "r²SCAN, with Löwdin's projections of the states", "program": "our DFT code", "known_error": "In our tests on 61 crystals, our DFT code and VASP agreed within 0.05 eV on a centre and 1 point on a share nine times in ten, but another choice of orbitals often changes a share by 10 to 60% of itself, and typically moves a centre by 0.1 eV, or by 0.3 for an early metal's d and 0.7 for a metal's p."}, "notes": ["Our DFT code projects the states on free atoms' orbitals, made orthogonal by Löwdin's method, and our own script averages over energy, so counts and shares are approximate.", "A shell's centre is the mean energy of the middle 80% of its filled states, over all its element's atoms, and its marks are the means around their 10% and 90% points. Its count includes its share of the bonds, so a formally empty shell has one too.", "In our tests against measurement (in arXiv:1505.05245 and arXiv:2007.11150), r²SCAN put the d states of Zn and Cd 1.6 to 3.2 eV too high.", "Energies are from the Fermi level, and states are counted down to −17 eV. A shell may have gaps between its marks, so its centre is a mean and needn't be a level. Weight in a distant band can pull a mark far out, and the centre too.", "Densities of states are of both spins, and are converged to about 5%, except beside narrow peaks and in dips. Those at the Fermi level are averaged over about 0.1 eV, so beside a steep edge they take in its tail.", "The rest of the states lies in shells that aren't named, such as most elements' outer s, or in no orbital, as between the atoms. Most metals' empty p shells aren't projected on, so their neighbours' counts and shares take in part of that weight.", "The empty d shell of Sr is projected on for the shares, and not for the counts.", "The d shell of Sr is wide enough to take in part of the neighbours' states, so its weight at the Fermi level can be too high.", "These states are calculated without spin–orbit coupling, which would split In 5p."], "values": {"filled_shells": {"Zn 3d": {"electrons_per_atom": 10.0, "centre_eV": -7.46, "lower_mark_eV": -7.7, "upper_mark_eV": -7.2}, "In 5s": {"electrons_per_atom": 1.5, "centre_eV": -5.68, "lower_mark_eV": -8.3, "upper_mark_eV": -2.1}, "In 5p": {"electrons_per_atom": 3.2, "centre_eV": -2.27, "lower_mark_eV": -6.1, "upper_mark_eV": -0.4}, "Al 3p": {"electrons_per_atom": 2.8, "centre_eV": -2.62, "lower_mark_eV": -7.0, "upper_mark_eV": -0.5}}, "states_at_the_fermi_level_per_eV_per_atom": 0.37, "mean_states_per_eV_per_atom_in_ranges_from_the_fermi_level": {"−1.5 to 0 eV": 0.47, "−0.3 to 0 eV": 0.39, "0 to 0.3 eV": 0.33, "0 to 1.5 eV": 0.26}, "shares_at_the_fermi_level_percent": {"In 5p": 44, "Sr 4d": 25, "Al 3p": 11, "In 5s": 3, "Zn 3d": 1, "the rest": 16}, "states_at_the_fermi_level_per_eV_per_atom_of_its_element": {"Sr 4d": 0.46, "Zn 3d": 0.011, "In 5s": 0.042, "In 5p": 0.53, "Al 3p": 0.4}}, "structure": {"cell": {"a": 4.492, "c": 11.408}, "sites": [["Sr", "2g", 0, 0.5, 0.2502], ["Zn", "1a", 0, 0, 0], ["Zn", "1b", 0.5, 0.5, 0], ["Zn", "2g", 0, 0.5, 0.6331], ["In", "1c", 0.5, 0.5, 0.5], ["In", "2g", 0, 0.5, 0.8665], ["Al", "1d", 0, 0, 0.5]], "relaxed_in": "r²SCAN", "starting_structure": "a calculated one from the Alexandria database"}, "ground_state": {"method": "r²SCAN", "program": "our DFT code", "energy_above_hull_meV_per_atom": 60, "magnetic_order": "none"}, "notes_on_the_results": {"notes": ["Within 1.5 eV of the Fermi level the density of states, per eV and atom and averaged over about 0.1 eV, is highest (0.56) at −0.95 eV. It stays above half of that from −2.78 to +0.68 eV, which reaches beyond those 1.5 eV. Within 1.5 eV of the Fermi level it is lowest (0.15) at +1.45 eV."]}, "run_times": {"this_property": ["Our DFT code, r²SCAN single point with density of states, 2 runs (10 atoms, 192 k-points, 1,350-point k-mesh for the density of states): 29 to 33 s each on 16 vCPUs (AMD EPYC).", "Of these, the runs added for the analysis of the shells (methods run: r²SCAN) used 7.7 vCPU-minutes.", "Of these, the runs added for the analysis of the Fermi level (methods run: r²SCAN) used 8.8 vCPU-minutes.", "A calculation may also rest on runs that weren't added for it."]}}